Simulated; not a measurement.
{"formula": "Na3SbS4", "space_group": "P-42_1c", "property": "the electronic and static permittivities, Born charges and optical vibrations at Γ", "method": {"name": "the dielectric response, starting from the crystal as relaxed in RPBE", "program": "our DFT code", "run_in": "RPBE", "as_run": ["Our DFT code calculated the response to a field and the vibrations at Γ by perturbation theory in RPBE, for the relaxed crystal."], "by_quantity": ["birefringence: RPBE, of the electrons alone, at long wavelengths; in size", "refractive index: RPBE, of the electrons alone, at long wavelengths"], "in_general": "Perturbation theory gives the electronic permittivity and, except in most magnets, the Born charges. Where it can't take the ground state's functional, another stands in. Harmonic vibrations give the ions' part. Against measurements, r²SCAN's electronic permittivity was typically 5% off (HSE06's 2%), at worst 31% high or 66% low, and the top frequency 3%. Across 120 crystals, r²SCAN's static permittivity was typically 4% off below 20, and 21% above. Our DFT code gives the electrons' response and force constants. A repeat uses VASP. Our own scripts take slopes where runs give only forces or Berry phases, impose symmetry and sum rules, find the modes, and apply Gonze and Lee's formulas."}, "notes": ["Our DFT code calculated the response to a field and the vibrations at Γ by perturbation theory in RPBE, for the relaxed crystal."], "caution": "Some of these results are doubtful; see the notes after them.", "values": {"electronic_permittivity": 4.2, "static_permittivity": null, "refractive_index": 2.05, "birefringence": 0.011, "lowest_optical_vibration_at_Γ_in_cm⁻¹": -8, "highest_vibration_at_Γ_without_the_longitudinal_shift_in_cm⁻¹": 369, "highest_vibration_at_Γ_with_the_longitudinal_shift_in_cm⁻¹": 377}, "structure": {"cell": {"a": 7.406, "c": 7.61}, "sites": [["Na", "2a", 0, 0, 0], ["Na", "4d", 0, 0.5, 0.1012], ["Sb", "2b", 0, 0, 0.5], ["S", "8e", 0.1666, 0.2041, 0.3225]], "relaxed_in": "RPBE", "starting_structure": "a measured one from the Crystallography Open Database"}, "notes_on_the_results": {"notes": ["Electronic permittivity ε∞, with the ions held: 4.22 in the plane of a and b and 4.17 along c, with a mean of 4.20. Well below the gap and above the vibrations, the mean gives a refractive index of 2.050, and the birefringence is 0.011, with the lower index for a field along c.", "Born charges in e, as means over directions: Na1 +1.31 (principal values +1.18, +1.18 and +1.57), Na2 +1.23 (principal values +1.07, +1.15 and +1.47), Sb +2.90, S −1.67 (principal values −2.15, −1.43 and −1.41).", "The static permittivity is too unsure to count as a result. A polar vibration, at 8i cm⁻¹, is too near zero to tell whether the crystal would distort, since for such a vibration a real frequency under 24 cm⁻¹ can't be told from an imaginary one. From the electrons and the real vibrations alone, the static permittivity would be 24.7 in the plane of a and b and 22.0 along c, with a mean of 23.8.", "Optical vibrations at Γ, without the longitudinal shift, run from 8i to 369 cm⁻¹, and number 45. The lowest one's kinetic energy is 52% S and 43% Na, and the highest one's 72% S and 26% Sb. With the field that a long polar wave brings, the highest frequency in any direction is 377 cm⁻¹.", "By site, the lowest vibration's kinetic energy is 52% S and 36% Na1."], "on_the_method": {"caveats": ["The static permittivity is too unsure to count as a result. A polar vibration, at 8i cm⁻¹, is too near zero to tell whether the crystal would distort, since for such a vibration a real frequency under 24 cm⁻¹ can't be told from an imaginary one."]}}, "run_times": {"this_calculation": ["Our DFT code, RPBE DFPT Γ-point phonons, permittivity and Born charges with their ground state (16 atoms, 36 k-points, further k-points of its own for the field's response): 23 s on 16 vCPUs (AMD EPYC)."]}}